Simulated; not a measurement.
{"formula": "MnTiO3", "space_group": "R-3", "property": "each d shell's own U and V, and the gap and moments with them", "method": {"name": "linear response for U and V in r²SCAN, starting from the crystal as relaxed in r²SCAN+U (U = 1.7 eV on Mn and 1.4 eV on Ti)", "program": "dft", "settings": {"element": "Mn"}, "run_in": "r²SCAN+U+V", "as_run": ["The DFT code calculated U and V by linear response in r²SCAN, from small finite shifts of the levels, in the ground state's magnetic order and with no atom moved, and repeated that until they were self-consistent."], "by_quantity": ["band gap, spin moment of Mn: r²SCAN with its own U and V"], "in_general": "U, the repulsion within a d shell, and V, that with the ligands' p shells, come from their occupations' response to shifted levels, self-consistently in r²SCAN, on the ground state's structure and magnetic order. A U belongs to its functional and orbitals, here the 2+ ions'. Gaps missed measured ones by 0.4 eV on average in chlorides, bromides and chalcogenides, and 1 in oxides. MnF₂'s is over 3 eV too narrow. The DFT code calculates the states, their responses and each U and V. Our own scripts take means, gaps and orbitals' shares from its outputs, and the middle of any V that it gives only as a range.", "caveats": ["U and V are calculated, but the orbitals on which they act were chosen here partly for giving gaps nearer to some measured ones, perhaps including this crystal's."]}, "notes": ["The DFT code calculated U and V by linear response in r²SCAN, from small finite shifts of the levels, in the ground state's magnetic order and with no atom moved, and repeated that until they were self-consistent."], "values": {"mean_U_by_linear_response_in_r²SCAN_in_eV": 6.09, "mean_V_to_the_ligands_by_linear_response_in_r²SCAN_in_eV": 0.93, "band_gap_by_r²SCAN+U+V_in_eV": 4.52, "band_gap_by_r²SCAN+U_with_its_own_U_and_no_V_in_eV": 4.04, "largest_moment_of_an_atom_by_r²SCAN+U+V_in_μB": 4.24}, "structure": {"cell": {"a": 5.143, "c": 14.29}, "sites": [["Mn", "6c", 0, 0, 0.1408], ["Ti", "6c", 0, 0, 0.3525], ["O", "18f", 0.015, 0.3775, 0.9227]], "relaxed_in": "r²SCAN+U (U = 1.7 eV on Mn and 1.4 eV on Ti)", "starting_structure": "a measured one from the Crystallography Open Database"}, "notes_on_the_results": {"notes": ["U: Mn 6.09 and Ti 5.82 eV. V: Mn–O 1.04 eV at 2.11 Å and 0.83 eV at 2.27 Å; Ti–O 1.26 eV at 1.88 Å and 1.01 eV at 2.09 Å.", "Raising the d levels of one Mn atom drives electrons out of its shell at 0.0348 per eV with the potential held, and at 0.0291 once the other electrons have responded. U is roughly the difference of those two rates' reciprocals.", "Occupations of the natural d orbitals, out of 1: Mn, 5.15 electrons, majority 0.99 × 5 and minority 0.06 × 2, 0.02 × 3; Ti, 1.90 electrons, 0.28 × 2, 0.13 × 3 of each spin.", "Band gap: U and V give 4.52 eV, the same U alone gives 4.04 eV, and plain r²SCAN gives 2.06 eV.", "Moments within atomic spheres, with U and V, with the same U alone and with neither, in turn: Mn 4.24, 4.25 and 4.09 μB.", "Within 0.3 eV of the k-mesh's band edges, the valence band is 67% O p, 26% Mn d and 5% Ti d, and the conduction band 85% Ti d and 8% O p. Here d is counted on the 2+ ions' orbitals. So large a U sinks the filled d levels too far: the top came out mostly O p even in oxides whose real top is a 3d shell's, such as LiCoO₂, so this can't show whether the real top is d or p."]}, "run_times": {"this_calculation": ["r²SCAN+U+V self-consistent Hubbard parameters by finite-difference linear response in the cell and a supercell, with ground states and bands (80 atoms, 2×2×2 k-mesh, spin-polarised): 25 min on 32 vCPUs (Intel Xeon)."]}}